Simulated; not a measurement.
{"material": "amorphous Ga₀.₇Al₀.₃O₀.₉₁N₀.₃₉ on GaN", "family": "amorphous insulators on GaN and silicon carbide", "design": {"channel": "GaN", "host": "Ga", "guest": "Al", "share": 0.3, "nitrogen": 0.3}, "what": "one cell of amorphous Ga₀.₇Al₀.₃O₀.₉₁N₀.₃₉", "formula": "Al17Ga39N22O51", "method": "Quenched from the melt with the learned potential PET-MAD, which also gave the vibrations, and relaxed with its cell in r²SCAN (our DFT code). The gap with vibrations is from one snapshot, so its difference from the gap at rest is noisy. A gap is at Γ. It passes over one filled level for every 20 anions, and up to as many empty ones that are spread over fewer than ten atoms. The optical permittivity is from r²SCAN in VASP.", "check_against_measurements": {"summary": "Barriers for holes were compared with 18 photoemission values from three groups, mostly of simple oxides on GaN. A change of insulator within one group's values was 0.63 eV off, against 1.03 eV for predicting no change, but among the metal oxides alone it was hardly better than predicting no change. Barriers for electrons failed the same check (1.6 eV off, no better than no change), and oxynitrides, the interface's own dipole and the other properties are unchecked.", "properties": {"barrier for holes": {"bar": "missed, with an error in a change of 0.63 eV, where 0.5 was allowed and predicting no change gives 1.03", "least_change_taken_as_resolved": "0.65 eV"}}, "failed": {"barrier for electrons": "an error in a change of 1.63 eV, against a bar of 0.50 and 1.60 for predicting no change"}}, "known_limit": "Against 12 measured cases on GaN and SiC, ten of this method's conduction edges were within about 0.8 eV, as often high as low. MgO's was about 3 eV too low, and that of an oxide of Al and Ti 1.5 eV too high. So a change in the barrier for electrons between insulators was no better than predicting none.", "caveats": ["By our own rule, a cell is partly crystallised if its cations' strongest Bragg peak is over half a perfect crystal's. Glassy ones have 0.15 to 0.4 of it, and some lie between.", "The hybrid's gaps of these glasses can miss those of real films by about 2 eV either way. Silica's is 9.9 eV against a measured 8.9 (Afanas'ev and Stesmans, 2000), and MgO's barriers on GaN are 2.3 eV for holes and 0.1 for electrons, against a measured 1.2 and 2.8 (Supardan and colleagues, 2019)."], "quench_ps": 14.4, "partly_crystallised": false, "density_g_cm3": 4.585, "optical_permittivity_zz": 3.883, "gap_ev": {"r2scan": 2.518, "hse06": 3.464, "dielectric_dependent_pbe0": 4.256, "dielectric_dependent_pbe0_with_vibrations": 4.153}, "cations": {"Al": {"anions_around": 4.412, "median_bond_angstrom": 1.825}, "Ga": {"anions_around": 4.231, "median_bond_angstrom": 1.916}}, "largest_force_left_ev_angstrom": 0.024, "structure_from_learned_potential": {"lattice_angstrom": [[11.609, 0.0, 0.0], [0.0, 11.609, 0.0], [0.0, 0.0, 11.609]], "sites_fractional": [["Ga", 0.468, 0.1323, 0.0205], ["Ga", 0.3624, 0.9627, 0.844], ["Ga", 0.5746, 0.3549, 0.9816], ["O", 0.9072, 0.7135, 0.0202], ["O", 0.6091, 0.0207, 0.4688], ["Ga", 0.2965, 0.2439, 0.8792], ["Al", 0.069, 0.3198, 0.7518], ["O", 0.0649, 0.0423, 0.9191], ["Ga", 0.0031, 0.5293, 0.3596], ["Ga", 0.007, 0.342, 0.2395], ["O", 0.1075, 0.2247, 0.6381], ["Ga", 0.0748, 0.7325, 0.5271], ["O", 0.1223, 0.0357, 0.1372], ["O", 0.2744, 0.1008, 0.7775], ["Ga", 0.1389, 0.335, 0.5231], ["N", 0.0241, 0.5064, 0.1974], ["Ga", 0.8057, 0.1568, 0.3471], ["O", 0.0001, 0.8245, 0.817], ["N", 0.7184, 0.3173, 0.9139], ["O", 0.0982, 0.6545, 0.3863], ["O", 0.9365, 0.6717, 0.586], ["N", 0.0545, 0.2478, 0.117], ["Ga", 0.4461, 0.4806, 0.8285], ["Al", 0.2699, 0.942, 0.4103], ["Ga", 0.2198, 0.5404, 0.6631], ["N", 0.1708, 0.3545, 0.8752], ["O", 0.4965, 0.2058, 0.3819], ["Ga", 0.7618, 0.2832, 0.639], ["O", 0.1497, 0.7177, 0.1543], ["Ga", 0.4056, 0.5565, 0.1035], ["N", 0.6364, 0.4153, 0.2824], ["N", 0.1886, 0.6972, 0.6366], ["Ga", 0.2071, 0.1833, 0.1415], ["N", 0.8631, 0.514, 0.4442], ["O", 0.7625, 0.9161, 0.1915], ["O", 0.4734, 0.2251, 0.6129], ["Ga", 0.1866, 0.0862, 0.6453], ["N", 0.7414, 0.2543, 0.4793], ["O", 0.2457, 0.0701, 0.4971], ["O", 0.2696, 0.8977, 0.9882], ["O", 0.3863, 0.0282, 0.3429], ["O", 0.3002, 0.5483, 0.8088], ["Al", 0.5705, 0.7918, 0.7399], ["Ga", 0.8023, 0.6661, 0.4839], ["O", 0.8401, 0.111, 0.0549], ["O", 0.4743, 0.8478, 0.862], ["Ga", 0.1473, 0.7649, 0.7818], ["Ga", 0.5134, 0.5793, 0.5829], ["Ga", 0.8425, 0.4194, 0.8624], ["Ga", 0.7615, 0.3931, 0.3899], ["Al", 0.722, 0.9184, 0.5128], ["Al", 0.9801, 0.101, 0.1266], ["Ga", 0.2605, 0.3822, 0.329], ["O", 0.809, 0.6318, 0.2162], ["O", 0.3558, 0.503, 0.5971], ["Ga", 0.6896, 0.5292, 0.1822], ["O", 0.7799, 0.8087, 0.4181], ["Ga", 0.8005, 0.7728, 0.1288], ["O", 0.2517, 0.5285, 0.0441], ["O", 0.2682, 0.8703, 0.7475], ["Al", 0.1915, 0.5146, 0.908], ["O", 0.4814, 0.0787, 0.864], ["O", 0.5933, 0.0125, 0.0434], ["Ga", 0.7119, 0.561, 0.7248], ["Al", 0.3406, 0.1677, 0.4004], ["N", 0.292, 0.3064, 0.4722], ["O", 0.6377, 0.6742, 0.8209], ["N", 0.4443, 0.3147, 0.8522], ["Al", 0.9863, 0.9802, 0.8116], ["Al", 0.5963, 0.8895, 0.949], ["O", 0.4916, 0.6554, 0.4388], ["Al", 0.7179, 0.0477, 0.1286], ["Ga", 0.5816, 0.263, 0.2418], ["N", 0.6708, 0.1563, 0.6911], ["O", 0.0993, 0.6365, 0.8722], ["N", 0.9475, 0.28, 0.8465], ["N", 0.8128, 0.4242, 0.6899], ["Ga", 0.911, 0.5669, 0.0939], ["Ga", 0.1792, 0.5653, 0.1829], ["N", 0.094, 0.3846, 0.3745], ["Ga", 0.4954, 0.5212, 0.3415], ["O", 0.3554, 0.852, 0.503], ["Ga", 0.0889, 0.7964, 0.2953], ["Al", 0.6319, 0.6321, 0.9672], ["N", 0.0765, 0.8798, 0.4557], ["Ga", 0.5291, 0.2047, 0.7654], ["Ga", 0.4157, 0.3618, 0.5527], ["O", 0.4023, 0.7305, 0.1247], ["O", 0.0477, 0.0052, 0.6716], ["Ga", 0.9625, 0.9569, 0.5424], ["O", 0.74, 0.5381, 0.03], ["Al", 0.9496, 0.6881, 0.8781], ["Al", 0.5413, 0.7656, 0.1823], ["O", 0.5405, 0.8658, 0.3041], ["Al", 0.1848, 0.0207, 0.9992], ["N", 0.665, 0.1192, 0.2578], ["Al", 0.8659, 0.9252, 0.3079], ["O", 0.8536, 0.0498, 0.8345], ["O", 0.8239, 0.928, 0.63], ["N", 0.0838, 0.4459, 0.6433], ["O", 0.6832, 0.6283, 0.5833], ["Ga", 0.2713, 0.816, 0.1292], ["O", 0.6037, 0.8455, 0.5879], ["O", 0.8603, 0.303, 0.2875], ["Ga", 0.9317, 0.5057, 0.6067], ["O", 0.5318, 0.4437, 0.482], ["O", 0.8384, 0.0126, 0.4388], ["O", 0.2341, 0.8715, 0.279], ["O", 0.6704, 0.8974, 0.8135], ["N", 0.2958, 0.1404, 0.0113], ["Ga", 0.7376, 0.0151, 0.7361], ["O", 0.9218, 0.0691, 0.2617], ["O", 0.2747, 0.2278, 0.2706], ["N", 0.6404, 0.771, 0.0526], ["Al", 0.3246, 0.7803, 0.6333], ["O", 0.854, 0.5927, 0.8121], ["O", 0.5579, 0.6167, 0.2171], ["Al", 0.5415, 0.0301, 0.3314], ["O", 0.9482, 0.8237, 0.2357], ["Ga", 0.0402, 0.3238, 0.9756], ["O", 0.5591, 0.4899, 0.7157], ["N", 0.3407, 0.5047, 0.255], ["Ga", 0.8235, 0.1914, 0.9114], ["O", 0.4528, 0.7122, 0.6709], ["N", 0.5106, 0.5207, 0.9807], ["Ga", 0.5974, 0.1756, 0.518], ["Ga", 0.5072, 0.8094, 0.4586], ["N", 0.5114, 0.2635, 0.0987], ["O", 0.9611, 0.4683, 0.9751]]}, "structure_after_r2scan": {"lattice_angstrom": [[11.31, -0.068, 0.122], [-0.068, 11.663, 0.058], [0.122, 0.058, 11.812]], "sites_fractional": [["Ga", 0.469, 0.1265, 0.0207], ["Ga", 0.3657, 0.962, 0.8437], ["Ga", 0.5679, 0.3519, 0.9817], ["O", 0.9137, 0.7148, 0.0187], ["O", 0.6044, 0.0181, 0.4675], ["Ga", 0.2971, 0.2397, 0.8787], ["Al", 0.0732, 0.3224, 0.7544], ["O", 0.0732, 0.0378, 0.9054], ["Ga", 0.999, 0.5288, 0.3591], ["Ga", 0.0062, 0.3417, 0.2417], ["O", 0.1083, 0.2271, 0.6422], ["Ga", 0.0771, 0.7318, 0.5257], ["O", 0.1142, 0.0347, 0.1315], ["O", 0.2844, 0.1034, 0.7737], ["Ga", 0.1364, 0.3384, 0.5254], ["N", 0.022, 0.5045, 0.2016], ["Ga", 0.8013, 0.1574, 0.3475], ["O", 0.99, 0.8259, 0.8088], ["N", 0.7138, 0.3137, 0.912], ["O", 0.0941, 0.6552, 0.3871], ["O", 0.9333, 0.6703, 0.5848], ["N", 0.0538, 0.2499, 0.1183], ["Ga", 0.4411, 0.4792, 0.8334], ["Al", 0.2627, 0.9406, 0.411], ["Ga", 0.219, 0.5444, 0.6717], ["N", 0.1763, 0.3503, 0.8737], ["O", 0.4939, 0.2091, 0.3862], ["Ga", 0.7586, 0.282, 0.6325], ["O", 0.1491, 0.7154, 0.1574], ["Ga", 0.4082, 0.5583, 0.1015], ["N", 0.6314, 0.4146, 0.2805], ["N", 0.1884, 0.6996, 0.6358], ["Ga", 0.2081, 0.181, 0.1404], ["N", 0.8559, 0.5144, 0.4447], ["O", 0.76, 0.9149, 0.1932], ["O", 0.4712, 0.2303, 0.6171], ["Ga", 0.1922, 0.0909, 0.6469], ["N", 0.7381, 0.2529, 0.4774], ["O", 0.2451, 0.0709, 0.4981], ["O", 0.2724, 0.899, 0.9896], ["O", 0.3819, 0.03, 0.3401], ["O", 0.2934, 0.5458, 0.8147], ["Al", 0.5723, 0.7883, 0.7418], ["Ga", 0.7991, 0.667, 0.4844], ["O", 0.8379, 0.1082, 0.054], ["O", 0.4749, 0.844, 0.8628], ["Ga", 0.1446, 0.7726, 0.7751], ["Ga", 0.5092, 0.5795, 0.5843], ["Ga", 0.8345, 0.4135, 0.8492], ["Ga", 0.7534, 0.3926, 0.3901], ["Al", 0.7218, 0.9207, 0.5159], ["Al", 0.9752, 0.1056, 0.1299], ["Ga", 0.2574, 0.3802, 0.3283], ["O", 0.8146, 0.6344, 0.2159], ["O", 0.353, 0.5, 0.5986], ["Ga", 0.6948, 0.5295, 0.1854], ["O", 0.7779, 0.8108, 0.4205], ["Ga", 0.8089, 0.7742, 0.1311], ["O", 0.2538, 0.5323, 0.0436], ["O", 0.2716, 0.8754, 0.7437], ["Al", 0.1739, 0.5178, 0.9172], ["O", 0.4882, 0.0771, 0.8655], ["O", 0.5887, 0.0033, 0.0461], ["Ga", 0.7074, 0.5592, 0.7243], ["Al", 0.3361, 0.1674, 0.3991], ["N", 0.2904, 0.3071, 0.4692], ["O", 0.6422, 0.6724, 0.8231], ["N", 0.4479, 0.3137, 0.8565], ["Al", 0.9854, 0.9805, 0.8056], ["Al", 0.5991, 0.8834, 0.9488], ["O", 0.491, 0.6559, 0.4407], ["Al", 0.7129, 0.0442, 0.1306], ["Ga", 0.578, 0.2612, 0.2421], ["N", 0.6691, 0.1531, 0.6864], ["O", 0.1018, 0.6499, 0.8671], ["N", 0.9462, 0.2896, 0.8527], ["N", 0.8067, 0.423, 0.6841], ["Ga", 0.9226, 0.5679, 0.0895], ["Ga", 0.181, 0.5634, 0.1823], ["N", 0.0883, 0.3848, 0.3779], ["Ga", 0.4942, 0.5239, 0.3418], ["O", 0.3552, 0.8536, 0.5009], ["Ga", 0.09, 0.7938, 0.2951], ["Al", 0.6432, 0.6274, 0.968], ["N", 0.0825, 0.8794, 0.4538], ["Ga", 0.5293, 0.2059, 0.7662], ["Ga", 0.4151, 0.362, 0.5493], ["O", 0.4055, 0.7308, 0.1231], ["O", 0.0509, 0.0052, 0.6674], ["Ga", 0.9672, 0.9585, 0.5402], ["O", 0.7534, 0.5325, 0.035], ["Al", 0.9482, 0.6889, 0.8763], ["Al", 0.5455, 0.7659, 0.1816], ["O", 0.5402, 0.8642, 0.3032], ["Al", 0.1822, 0.0183, 0.998], ["N", 0.6612, 0.1169, 0.2582], ["Al", 0.8624, 0.9264, 0.309], ["O", 0.8542, 0.0564, 0.831], ["O", 0.8253, 0.9315, 0.6294], ["N", 0.082, 0.4471, 0.6443], ["O", 0.6802, 0.6326, 0.5886], ["Ga", 0.2724, 0.8166, 0.1283], ["O", 0.6014, 0.8475, 0.5914], ["O", 0.8545, 0.3036, 0.2862], ["Ga", 0.9296, 0.5048, 0.6014], ["O", 0.5351, 0.4481, 0.4816], ["O", 0.8399, 0.0131, 0.4394], ["O", 0.2361, 0.8724, 0.2764], ["O", 0.6763, 0.8935, 0.8141], ["N", 0.296, 0.1377, 0.0108], ["Ga", 0.7367, 0.0159, 0.7362], ["O", 0.9183, 0.0715, 0.2627], ["O", 0.2679, 0.2261, 0.2711], ["N", 0.6483, 0.7669, 0.0508], ["Al", 0.3269, 0.7844, 0.6317], ["O", 0.8546, 0.5799, 0.8217], ["O", 0.5617, 0.619, 0.2193], ["Al", 0.5391, 0.0253, 0.3312], ["O", 0.949, 0.8281, 0.2365], ["Ga", 0.0453, 0.3257, 0.9777], ["O", 0.5539, 0.4906, 0.7173], ["N", 0.3393, 0.5046, 0.2535], ["Ga", 0.8225, 0.1912, 0.9137], ["O", 0.4513, 0.7105, 0.6737], ["N", 0.5159, 0.5181, 0.9813], ["Ga", 0.5908, 0.1715, 0.5186], ["Ga", 0.5095, 0.8093, 0.4572], ["N", 0.5141, 0.2553, 0.0995], ["O", 0.0175, 0.4854, 0.9783]]}, "run_times": ["r²SCAN and HSE06 on the channel's crystal in our DFT code (4 atoms): 11 s on 16 vCPUs (Intel Xeon).", "melt, quench and vibrations of the glass with PET-MAD, 6 runs (129 atoms): 3,050 to 4,004 s each on 4 vCPUs (AMD EPYC).", "r²SCAN relaxation of the glass in our DFT code, 6 runs (129 atoms): 147 to 541 s each on 16 vCPUs (AMD EPYC, Intel Xeon).", "levels of the glass in our DFT code, once with HSE06 and twice with dielectric-dependent PBE0, 6 runs (129 atoms): 323 to 1,130 s each on 16 vCPUs (AMD EPYC, Intel Xeon).", "melt and quench of the insulator on the channel with PET-MAD, 10 runs (314 atoms): 800 to 1,915 s each on 16 vCPUs (AMD EPYC, Intel Xeon).", "r²SCAN relaxation of the stack in our DFT code, 10 runs (404 atoms): 433 to 1,512 s each on 16 vCPUs (Intel Xeon)."]}